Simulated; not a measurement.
{"formula": "CaCuAsO4", "space_group": "Imma", "property": "relaxed structure and formation energy", "method": {"name": "r²SCAN", "program": "dft", "known_error": "On oxides and halides in our tests, it missed measured formation enthalpies by 0.07 eV per atom and volumes by 1% on average. Its competing phases and elements may have used any of our builds. Put on one zero, their energies agreed within 0.13 meV per atom in nine of ten, but about one magnetic run in fifty ended in another state."}, "notes": ["A learned potential took the relaxation's first steps, and DFT finished it. No distortion of lower symmetry was looked for, except any that an order of spins or orbitals brings, so the crystal may be unstable against one.", "The hull is built from a list of measured and predicted phases of these elements, in the same method. Most of those were relaxed by a learned potential and then loosely by DFT, which in a few left the potential's cell as it was.", "In our tests the cohesive energies of 22 transition metals missed by 0.4 eV per atom on average, and a compound carries its elements' errors in proportion.", "A label such as O1 counts that element's sites, in the structure's order.", "The formation energy is relative to fcc Ca, fcc Cu, black As (not its usual form) and O₂ molecules.", "Our list of phases has no other structure of this formula, so none was compared.", "r²SCAN binds monovalent Cu in oxides too weakly against divalent Cu and the metal, by about 0.1 eV for each Cu atom in our test against measurement. So it makes Cu₂O unstable against CuO and Cu, though the real one is stable.", "r²SCAN puts Cu's and Ag's filled d levels too high, so such a compound's gap is typically 0.8 to 1.5 eV too narrow, and can close."], "structure": {"cell": {"a": 5.829, "b": 7.667, "c": 8.002}, "sites": [["Ca", "4a", 0, 0, 0], ["Cu", "4c", 0.25, 0.25, 0.25], ["As", "4e", 0, 0.25, 0.6052], ["O", "8h", 0, 0.0644, 0.713], ["O", "8i", 0.2453, 0.25, 0.4807]], "relaxed_in": "r²SCAN", "before_relaxation": {"source": "a calculated one from the Alexandria database", "space_group": "Imma", "cell": {"a": 5.936, "b": 7.786, "c": 8.083}, "sites": [["Ca", "4a", 0, 0, 0], ["Cu", "4c", 0.25, 0.25, 0.25], ["As", "4e", 0, 0.25, 0.6054], ["O", "8h", 0, 0.0635, 0.7137], ["O", "8i", 0.2474, 0.25, 0.4803]]}}, "values": {"formation_energy_eV_per_atom": -1.812, "energy_above_hull_meV_per_atom": 87, "cohesive_energy_eV_per_atom": 4.7, "band_gap_eV": 1.81, "gap_is_direct": true, "least_direct_gap_eV": 1.81, "density_g_per_cm3": 4.5, "volume_Å3_per_atom": 12.77, "magnetic_order": "none", "dimensions_of_bonding": 3, "is_polar": false, "nearest_neighbours_Å": {"As–O": 1.66, "Cu–O": 1.85, "Ca–O": 2.35}, "neighbours": {"Ca": "6 O (2 at 2.35 and 4 at 2.43 Å) [CaO₆ octahedron, angles 75 to 105°]", "Cu": "2 O at 1.85 Å (180° apart) and 2 Cu at 2.91 Å", "As": "4 O (2 at 1.66 and 2 at 1.74 Å) [AsO₄ tetrahedron, angles 107 to 118°]", "O1": "1 As at 1.66 Å and 1 Ca at 2.35 Å", "O2": "1 As at 1.74 Å, 1 Cu at 1.85 Å (As–O–Cu 126°) and 2 Ca at 2.43 Å"}, "shortest_distances_of_other_pairs_Å": {"Ca–Cu": 3.13, "Ca–Ca": 3.83}, "lowest_mixture_of_other_formulas": [{"formula": "Ca2As2O7", "space_group": "P-1", "share_of_atoms": 0.786, "formation_energy_eV_per_atom": -2.277, "structure_is_by_analogy": true}, {"formula": "CuO", "space_group": "C2/c", "share_of_atoms": 0.143, "formation_energy_eV_per_atom": -0.771, "structure_is_from": "the Materials Project"}, {"formula": "Cu", "share_of_atoms": 0.071}], "energy_above_that_mixture_meV_per_atom": 87}, "notes_on_the_results": {"notes": ["Through its 6 O, Ca shares edges with 2 Ca, and corners with 6 As. Through its 4 O, As shares corners with 6 Ca. That count leaves out Cu.", "No moments survive from a start with parallel spins.", "The band gap is direct, at Γ."]}, "run_times": {"relaxation_and_ground_state": ["The learned potential PET-MAD, first guess at the structure, which DFT may not use (14 atoms): 11 s on 4 vCPUs (AMD EPYC).", "r²SCAN single point, 2 runs (14 atoms): 14 s (45 k-points, spin-polarised) and 21 s (256 k-points) on 4 vCPUs (AMD EPYC).", "r²SCAN relaxation (14 atoms, 45 k-points, 5 steps): 15 s on 4 vCPUs (AMD EPYC).", "r²SCAN single point with band energies, 2 runs (14 atoms, 45 k-points): 10 s (bands at 10 k-points) and 18 s (bands at 75 k-points) on 4 vCPUs (AMD EPYC).", "Together these used 5.9 vCPU-minutes."]}}